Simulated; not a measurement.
{"formula": "SrGaNpO6", "space_group": "P-31c", "property": "effective masses", "method": {"name": "r²SCAN without spin–orbit coupling or phonons, as the bare bands' conductivity masses, averaged over each edge's carriers at 300 K", "program": "The DFT code and BoltzTraP2 26.3.1"}, "notes": ["A carrier's mass is the harmonic mean over directions.", "The distance to the next band is the least at one k-point, among the states within 0.1 eV of the edge.", "A density-of-states mass gives the effective density of states at 300 K, and can lie under the conductivity mass where a band isn't parabolic.", "Values are capped at 50 mₑ. A heavier mass is only rough, and the interpolation's noise can make it far too light.", "In reality an actinide's 5f bands are much changed by spin–orbit coupling and by correlation, which are left out, so the figures for any edge that is made of them are only a rough guide.", "Coordinates of k are in the reciprocal axes of the conventional cell.", "The remaining notes are on the crystal's structure and ground state.", "Where empty 5f levels set the gap, that in r²SCAN can be far narrower than a hybrid functional's, and we haven't tested it against measurement.", "With spin–orbit coupling a gap in r²SCAN is usually too narrow, so it needn't be nearer the real one than the gap without."], "caution": "Some of these results are doubtful; see the notes after them.", "values": {"electron_mass_mₑ": "over 50", "electron_masses_by_direction_mₑ": {"in the ab plane": 46, "along c": "over 50"}, "electron_density_of_states_mass_mₑ": 21, "effective_density_of_conduction_states_at_300_K_per_cm3": 2.4e+21, "conduction_bottom_at": "Γ", "distance_to_the_next_conduction_band_eV": 0.0, "hole_mass_mₑ": 6.9, "hole_masses_by_direction_mₑ": {"in the ab plane": 12, "along c": 3.6}, "hole_density_of_states_mass_mₑ": 6.8, "effective_density_of_valence_states_at_300_K_per_cm3": 4.4e+20, "valence_top_at": "Γ", "distance_to_the_next_valence_band_eV": 0.03}, "structure": {"cell": {"a": 5.295, "c": 10.807}, "sites": [["Sr", "2b", 0, 0, 0], ["Ga", "2c", "1/3", "2/3", 0.25], ["Np", "2d", "2/3", "1/3", 0.25], ["O", "12i", 0.0037, 0.3722, 0.1481]], "relaxed_in": "r²SCAN", "starting_structure": "a calculated one from the Alexandria database"}, "ground_state": {"method": "r²SCAN", "program": "dft", "energy_above_hull_meV_per_atom": 146, "magnetic_order": "none"}, "notes_on_the_results": {"notes": ["Electrons, whose edge lies at Γ: 45.9 mₑ in the ab plane and 110 along c, with a harmonic mean of 57. Their density-of-states mass, with all bands and valleys, is 20.7 mₑ. At the edge's own wavevector, the next band lies 0.04 eV higher. Among the states within 0.1 eV of the edge, that vertical distance falls to zero.", "With spin–orbit coupling the valence top is at a point near k = (0.67, −0.33, 0.1), so the holes' masses may differ from these.", "The gap of these bands, 1.31 eV, is well under HSE06's with spin–orbit coupling, 2.68, so their edges may be other states than the real ones, or have other shapes."], "on_the_method": {"known_error": "We have no test on bands as narrow as its electrons' and holes', whose masses depend strongly on the functional, and whose real carriers often hop as small polarons."}}, "run_times": {"this_property": ["r²SCAN single point with band energies (18 atoms, 48 k-points, bands at 35 k-points): 36 s on 4 vCPUs (Intel Xeon).", "r²SCAN single point with band energies, 4 runs (18 atoms, 48 k-points): from 10 s (bands at 63 k-points) to 45 s (bands at 320 k-points) on 16 vCPUs (Intel Xeon), summing to 1.9 min.", "BoltzTraP2, band interpolation and Boltzmann transport (18 atoms, 8 bands, 217 irreducible k-points): 8 s on 4 vCPUs (AMD EPYC).", "Together these used 33 vCPU-minutes."]}}